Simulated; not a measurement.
{"material": "amorphous Sb₁₅Se₅₁S₃₄", "family": "infrared chalcogenide glasses", "design": {"base": "Se", "second": "Sb", "second_percent": 15, "third": "S", "third_percent": 34, "fourth": null, "fourth_percent": 0}, "nominal_atomic_percent": {"S": 34.0, "Sb": 15.0, "Se": 51.0}, "method": "One cell of this glass. A learned potential (a NEP) made a melt of about 100 atoms at 1400 K. The DFT code then cooled it on r²SCAN+rVV10's own forces, from 1200 to 300 K at 14 K/ps under 0.3 GPa, at Γ, with large-core PAW datasets, a cutoff of 300 eV, a smearing of 0.15 eV, steps of 7 fs and a loose convergence of the electrons. It then relaxed the atoms and the volume at 0 K, with its usual datasets. One cell's values scatter about the glass's. The load was chosen to bring six trial glasses near their measured densities when a learned potential cooled them. So fast a quench leaves more disorder than a real glass has, and the composition may really crystallise or unmix. The DFT code calculated the cells in r²SCAN+rVV10 at Γ, without spin. A cell counts as relaxed if no force is over 0.15 eV/Å. A learned potential proposes how the ions follow a strain or a field, and directions in which it slides are pinned. That can leave one cell's modulus a fifth too high. The moduli are Voigt's averages, an upper bound. Neighbours are counted within 0.4 Å of the sum of their covalent radii but not across four-membered rings, and their means are over the atoms. The mean bond length averages each kind of bond's median. The formation energy is from the elements' crystals, in the same build and at the same cutoff but on their own k-meshes, with no correction. The electrons' responses are plain r²SCAN's. ε∞ and the Born charges are by perturbation theory, on a shifted 2×2×2 mesh. The spectrum is the DFT code's, of independent electrons on a 2×2×2 mesh, with the empty bands raised by HSE06's shift. Tauc's line is fitted where α is 100,000 to 400,000 per cm. The index is at 1550 nm, from that spectrum alone. The index leaves out the defects' absorption, below the Tauc gap or under 0.25 eV in r²SCAN. From that cut up to the foot of the range of Tauc's fit, or to 0.2 eV above the cut if that is higher, ε₂ is capped by a curve of Tauc's form, (1 − cut/E)², which is scaled to meet the spectrum there, so that ε₂ falls to zero with no step. That shape is a choice. The cut, and the share of ε₂ that the cap keeps, are the whole glass's. A nearly gapless cell's index can be a fifth from the others'. In plain r²SCAN this cell's gap is 1.63 eV at Γ, but 1.50 eV on the spectrum's mesh, so a gap at Γ overstates its band gap.", "check_against_measurements": "None of these values has been checked against measurements.", "atoms_in_the_cell": {"S": 33, "Sb": 14, "Se": 49}, "density_g_per_cm3": 3.828, "youngs_modulus_gpa": null, "mean_coordination": 2.167, "mean_bond_length_angstrom": 2.369, "formation_energy_ev_per_atom": -0.007, "static_dielectric_constant": 8.55, "refractive_index": 2.531, "tauc_gap_ev": null, "bulk_modulus_gpa": null, "shear_modulus_gpa": null, "electronic_dielectric_constant": 6.59, "hse06_gap_between_levels_at_gamma_ev": 2.224, "failures": [], "structure_relaxed_by_dft": {"cubic_cell_side_angstrom": 14.223, "positions_angstrom": {"S": [[6.763, 0.511, 13.658], [9.902, 8.369, 12.329], [2.068, 0.488, 10.802], [6.781, 3.579, 5.346], [11.055, 2.993, 12.125], [0.073, 13.295, 7.37], [9.916, 10.122, 3.328], [3.956, 9.712, 1.998], [13.324, 2.13, 1.097], [2.646, 8.771, 9.616], [9.191, 9.647, 9.201], [4.585, 6.379, 5.768], [11.666, 9.358, 11.947], [13.907, 7.68, 4.018], [4.057, 11.425, 5.28], [12.093, 12.561, 4.936], [2.617, 11.575, 12.105], [0.396, 4.324, 3.55], [7.506, 6.63, 10.089], [13.069, 5.36, 9.367], [6.314, 8.172, 14.068], [8.681, 7.76, 5.812], [11.293, 2.211, 1.344], [7.497, 12.899, 13.132], [12.66, 8.213, 7.295], [13.033, 13.812, 8.893], [9.754, 1.572, 6.768], [12.656, 6.143, 12.464], [4.049, 7.003, 3.904], [10.155, 1.241, 12.55], [13.574, 13.864, 5.522], [3.142, 0.141, 2.521], [1.16, 2.55, 4.252]], "Sb": [[1.075, 10.605, 6.146], [7.246, 1.707, 6.896], [14.178, 1.511, 10.05], [6.258, 8.475, 9.088], [9.837, 7.402, 10.04], [11.047, 1.786, 3.776], [2.285, 12.455, 9.832], [7.788, 12.856, 10.644], [7.138, 2.963, 2.994], [0.187, 8.488, 1.744], [9.677, 9.785, 6.803], [3.509, 9.307, 11.889], [3.58, 3.16, 4.637], [5.538, 9.956, 4.004]], "Se": [[8.693, 0.9, 3.14], [5.831, 0.186, 9.935], [11.902, 3.688, 8.363], [9.476, 4.482, 11.545], [3.677, 13.248, 0.746], [4.978, 4.998, 12.619], [6.819, 11.983, 2.942], [11.295, 12.479, 13.67], [4.652, 12.704, 8.76], [12.899, 10.558, 4.4], [13.58, 10.019, 8.119], [11.075, 11.496, 11.592], [9.066, 4.707, 2.697], [5.249, 10.151, 0.308], [5.94, 9.964, 11.183], [4.574, 0.487, 13.334], [1.434, 8.176, 5.297], [5.303, 4.004, 8.941], [9.755, 0.386, 10.489], [0.342, 7.12, 12.102], [13.571, 13.233, 13.385], [1.908, 4.993, 2.059], [4.037, 7.038, 9.449], [8.623, 5.43, 13.506], [4.985, 0.178, 3.89], [10.382, 4.173, 4.543], [13.422, 3.088, 6.712], [11.912, 7.94, 1.224], [4.585, 3.281, 11.069], [3.777, 0.82, 5.798], [1.138, 2.411, 7.948], [9.638, 13.664, 7.354], [14.015, 6.491, 7.777], [1.82, 5.265, 11.546], [8.314, 12.883, 5.426], [3.017, 4.933, 6.434], [7.438, 11.117, 6.703], [9.926, 7.978, 3.95], [3.564, 10.184, 7.122], [8.43, 10.665, 1.795], [6.733, 4.091, 13.89], [7.584, 3.478, 8.735], [6.964, 7.393, 1.775], [14.127, 10.987, 2.4], [13.942, 0.004, 1.227], [12.406, 5.791, 0.414], [5.208, 5.887, 2.328], [2.295, 3.275, 0.523], [0.905, 3.593, 12.865]]}}, "notes_on_the_results": {"why_null": "Values of tauc_gap_ev that aren't known to be sound are left out. Values of youngs_modulus_gpa, bulk_modulus_gpa and shear_modulus_gpa that aren't known to be sound are left out."}, "run_times": ["melt and quench on a learned NEP in LAMMPS, and an anneal on PET-MAD-S 1.6, of which only 4 hot melts are used here, 6 runs (96 to 104 atoms): 1,198 to 1,340 s each on 4 vCPUs (AMD EPYC).", "r²SCAN+rVV10 dynamics in the DFT code, for one of a quench's four stages, 16 runs (96 to 104 atoms): 258 to 519 s each on one H100.", "r²SCAN+rVV10 relaxation, 4 runs (96 to 104 atoms): 133 to 472 s each on 8 vCPUs (AMD EPYC).", "r²SCAN optical spectrum and HSE06 levels in the DFT code, 4 runs (96 to 104 atoms): 104 to 291 s each on 16 vCPUs (AMD EPYC, Intel Xeon).", "r²SCAN+rVV10 elastic constants in the DFT code, with the ions' moves proposed by the learned potential PET-MAD-S 1.6, 4 runs (96 to 104 atoms): 197 to 325 s each on 16 vCPUs (AMD EPYC).", "r²SCAN response to a field in the DFT code, 4 runs (96 to 104 atoms): 18 to 20 s each on one H100.", "r²SCAN+rVV10 force constants in the DFT code, along moves proposed by the learned potential PET-MAD-S 1.6, 4 runs (96 to 104 atoms): 125 to 213 s each on 16 vCPUs (AMD EPYC, Intel Xeon)."]}